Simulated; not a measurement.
{"property": "XPS core-level shifts at a defect", "host": "α-Al₂O₃", "formula": "Al2O3", "space_group": "R-3c", "defect": "Pb on a site of Al", "symbol": "Pb_Al(-1)", "charge": -1, "series": ["Core-level shifts of Pb in α-Al₂O₃", "Core-level shifts of the host's atoms around a guest on a site of Al in α-Al₂O₃"], "method": "Every value is calculated by DFT, and not measured, in the plane-wave PAW program VASP 6.6.1. The cell has 190 sites, on a lattice from r²SCAN in our DFT code, with one mean-value k-point, a cutoff of 410 eV and the PAW files Al_GW, O and Pb_d. The start is the lowest state of this charge in an earlier search of many sites, shapes and spins, in r²SCAN and HSE06. Its relaxation is in the meta-GGA r²SCAN, as a closed shell. That state's bonds, charges and core levels are used to choose at most three atoms, within 5.5 Å of the defect. On that structure, r²SCAN, the screened hybrid HSE06 and the GGA PBEsol give each one's binding energy as the difference of two total energies (ΔSCF), without and with a whole core hole. Its electron leaves the cell, the valence electrons relax, and the atoms and the other core electrons are held. The hole has no spin, and there is no spin–orbit coupling. Such an energy holds a constant of the PAW file, so only its shift is given, from a reference in the same supercell. Our own code aligns each cell with the perfect one by its far atoms' core levels, and takes out the potential of a charged defect's images, as Kumagai and Oba's point charges (Phys. Rev. B 89, 195205) in the crystal's calculated static permittivity. Bader charges are from critic2, with the smooth valence density summed in the whole density's basins, so they can differ from all-electron ones. The warm-ups start from neutral atoms' density, which in a charged cell draws a harmless warning from VASP's mixer (BRMIX).", "definitions": "A positive shift is to a higher binding energy. It's that between two peaks of one sample, with one Fermi level, in the limit of few defects. A defect that moves the Fermi level also moves all the peaks together, which isn't counted. A charged defect's own potential is counted, with no screening by free carriers or by a nearby defect of the other sign. The initial-state part is from the Kohn–Sham core level in the ground state, and the screening part is the rest, which is negative where the electrons screen the hole better than at the reference. The final state is the one that an SCF with a closed shell reached, and there are no satellites, widths or intensities. Few atoms lie beside a dilute defect, so a shift doesn't show that its peak could be seen. A small v is a vacancy.", "lab_check": "This method missed its lab check, whose mark was a mean miss of 25%. On 36 shifts of a host's atom with one or two known bonds changed, r²SCAN's mean miss was 0.63 eV, or 56% of the measured shifts' mean size (59% in HSE06 and 52% in PBEsol). Of the 34 that were measured at 0.3 eV or more, it gave 33 the right sign and 1 almost no shift, but it gave the smaller shift of Si–H in silicon the wrong sign. All are lines of O, C, Si, Ge or As, so no metal's line was checked, and none was measured at a lone defect in a bulk crystal. They are of the same bond at a surface, at an interface or in a film, where its strain, screening and charge differ. Our shift was too large in 13 of the 14 where our defect was charged (mostly O–H), and too small in 15 of the 22 where it was neutral. On 6 shifts between two forms of a guest, mostly in heavily doped or implanted samples, r²SCAN's mean miss was 2.55 eV (89%), with every sign right. Most of that miss is from two shifts in SiO₂ between forms of opposite charge, which it made about 2.5 times too large.", "known_error": "In our tests in r²SCAN, a cell about twice as large moved 35 shifts at 16 charged defects by a mean 0.02 eV (1.5% of their mean size) and at most 0.08, and 12 shifts at 6 neutral ones by a mean 0.04 eV (6%) and at most 0.15, at a deep defect in silicon. A cutoff of 600 eV with harder PAW files for the light elements moved 20 shifts by a mean 0.01 eV (0.7%). Like atoms' core levels in the perfect cells differ by up to 0.04 eV, and mostly by under 0.01, so a shift of under 0.1 eV means little. Searching 47 defects again, with three times the random moves, found a state that was over 0.1 eV lower at 5 of their 154 stable charges (3%), all in oxides.", "notes": ["Pb's PAW file holds its 5s and 5p shells frozen. It wasn't tested, but in our tests on gas molecules such files made W's and Pt's 4f shifts 31 and 4% larger than all-electron ΔSCF's in PySCF.", "In our tests on a few gas molecules, the frozen core of this PAW file for Al put two Al 2p shifts a mean 0.15 eV (12%) off all-electron ΔSCF's in PySCF."], "lines": [{"line": "Pb 4f", "atom": "Pb1", "which": "the defect's own Pb", "neighbours_in_r²SCAN": "6 O at 2.19 to 2.47 Å", "Bader_charge_in_r²SCAN_e": 1.35, "against": "the line of Pb_Al(+1) in the same crystal", "shift_eV": {"r²SCAN": -2.68, "HSE06": -2.86, "PBEsol": -2.61}, "agreement_between_methods": "The three methods agree on the sign. They span 0.25 eV, or 9% of their mean size.", "parts_in_r²SCAN_eV": {"initial_state": -2.83, "screening": 0.15}, "alignment_and_images_included_in_r²SCAN_eV": -0.68, "reference_sites_in_r²SCAN": [{"neighbours": "6 O at 2.03 to 2.19 Å", "Bader_charge_e": 2.17}]}, {"line": "O 1s", "atom": "O4", "which": "the O whose bonds the defect changes most, or one of several such, which is on or near a site of its own, 2.2 Å from the nearest part of the defect", "neighbours_in_r²SCAN": "3 Al at 1.78 to 1.89 Å, 1 Pb at 2.19 Å and 1 O at 2.28 Å", "Bader_charge_in_r²SCAN_e": -1.6, "against": "the line of O in the perfect crystal", "shift_eV": {"r²SCAN": -1.4, "HSE06": -1.37, "PBEsol": -1.32}, "agreement_between_methods": "The three methods agree on the sign. They span 0.08 eV, or 6% of their mean size.", "parts_in_r²SCAN_eV": {"initial_state": -1.16, "screening": -0.24}, "alignment_and_images_included_in_r²SCAN_eV": -0.21, "reference_sites_in_r²SCAN": [{"neighbours": "4 Al at 1.86 to 1.97 Å", "Bader_charge_e": -1.67}]}, {"line": "Al 2p", "atom": "Al14", "which": "of the Al at and around the defect, the one with the largest initial-state shift, which is on or near a site of its own, 3.0 Å from the nearest part of the defect", "neighbours_in_r²SCAN": "6 O at 1.90 to 1.92 Å", "Bader_charge_in_r²SCAN_e": 2.51, "against": "the line of Al in the perfect crystal", "shift_eV": {"r²SCAN": -0.63, "HSE06": -0.63, "PBEsol": -0.61}, "agreement_between_methods": "The three methods agree on the sign. They span 0.02 eV, or 3% of their mean size.", "parts_in_r²SCAN_eV": {"initial_state": -0.6, "screening": -0.03}, "alignment_and_images_included_in_r²SCAN_eV": -0.2, "reference_sites_in_r²SCAN": [{"neighbours": "6 O at 1.86 to 1.97 Å", "Bader_charge_e": 2.51}]}], "structure_in_r²SCAN": {"shape": "One Pb lies 0.48 Å from a 6-fold site of Al, with 6 O at 2.19 to 2.47 Å.", "largest_force_eV_per_Å": 0.02, "triplet_above_the_closed_shell_at_this_structure_and_k_point_eV": 4.47, "nearest_and_most_shifted_atoms": {"columns": "atom, x, y and z (Å from the defect's middle), Bader charge (e), and initial-state shift (eV; Al 2p, O 1s and Pb 4f) from its own site in the perfect crystal, or for one of the defect's own atoms from its reference", "rows": ["Pb1 0.000 0.000 0.000 +1.35 -2.83", "O2 2.154 -0.119 0.391 -1.60 -1.16", "O3 -1.180 -1.806 0.391 -1.60 -1.16", "O4 -0.974 1.925 0.391 -1.60 -1.16", "O5 0.828 -1.318 -1.914 -1.62 -0.90", "O6 0.728 1.376 -1.914 -1.62 -0.90", "O7 -1.555 -0.057 -1.914 -1.62 -0.91", "Al8 -2.407 -1.410 -0.996 +2.51 -0.42", "Al9 -0.017 2.790 -0.996 +2.51 -0.42", "Al10 2.426 -1.380 -0.996 +2.51 -0.42", "O11 -1.646 0.105 2.480 -1.68 -0.15", "O12 0.733 -1.478 2.480 -1.68 -0.14", "O13 0.915 1.374 2.480 -1.68 -0.14", "Al14 0.000 0.000 -3.046 +2.51 -0.60", "Al15 -2.464 1.425 1.229 +2.51 -0.40", "Al16 2.466 1.422 1.229 +2.51 -0.40", "O17 -3.270 -2.702 0.337 -1.66 -0.76", "O18 -0.704 4.184 0.337 -1.66 -0.77"]}, "references": {"Pb_Al(+1)": "One Pb lies on a 6-fold site of Al, with 6 O at 2.03 to 2.19 Å."}, "primitive_cell_Å": ["-4.7596 0.0000 0.0000", "2.3798 -4.1219 0.0000", "-2.3798 1.3740 4.3321"], "supercell_matrix": [[-2, -3, -1], [0, 2, -1], [3, 0, -1]], "nearest_image_Å": 12.7}, "run_times": ["r²SCAN relaxation in VASP, with core levels and a triplet's single point, 2 runs (190 atoms): 468 to 737 s each on 16 vCPUs (AMD EPYC, Intel Xeon).", "r²SCAN relaxation of the perfect cell in VASP, with core levels and Bader charges (190 atoms): 284 s on 16 vCPUs (AMD EPYC).", "r²SCAN single point in VASP, and its Bader charges in critic2, 3 runs (190 atoms): 192 to 226 s each on 16 vCPUs (AMD EPYC).", "r²SCAN single points without a core hole and with each, in VASP, from a semilocal warm-up, 4 runs (190 atoms): 305 to 565 s each on 16 vCPUs (AMD EPYC).", "HSE06 single point without a core hole, in VASP, from a semilocal warm-up, 3 runs (190 atoms): 979 to 1,352 s each on 16 vCPUs (AMD EPYC).", "HSE06 single point with a core hole, in VASP, from a semilocal warm-up, 6 runs (190 atoms): 957 to 1,575 s each on 16 vCPUs (AMD EPYC, Intel Xeon).", "PBEsol single points without a core hole and with each, in VASP, from a semilocal warm-up, 4 runs (190 atoms): 177 to 426 s each on 16 vCPUs (AMD EPYC).", "PBEsol single point without a core hole, in VASP, from a semilocal warm-up (190 atoms): 63 s on 16 vCPUs (Intel Xeon)."]}